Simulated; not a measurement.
{"formula": "LaTiTaO6", "space_group": "C2", "property": "relaxed structure and formation energy", "method": {"name": "r²SCAN", "program": "dft", "known_error": "On oxides and halides in our tests, it missed measured formation enthalpies by 0.07 eV per atom and volumes by 1% on average. Its competing phases and elements may have used any of our builds. Put on one zero, their energies agreed within 0.13 meV per atom in nine of ten, but about one magnetic run in fifty ended in another state."}, "notes": ["A learned potential took the relaxation's first steps, and DFT finished it. No distortion of lower symmetry was looked for, except any that an order of spins or orbitals brings, so the crystal may be unstable against one.", "The values with spin–orbit coupling rest on a further run, with no atom moved. All the others leave it out.", "The hull is built from a list of measured and predicted phases of these elements, in the same method. Most of those were relaxed by a learned potential and then loosely by DFT, which in a few left the potential's cell as it was.", "In our tests the cohesive energies of 22 transition metals missed by 0.4 eV per atom on average, and a compound carries its elements' errors in proportion.", "A label such as La1 counts that element's sites, in the structure's order.", "The relaxed crystal is itself among the listed phases, one from the Materials Project.", "In a wide-gap oxide of Ti, V, Nb, Ta, Mo or W, the gap in r²SCAN is typically 0 to 15% below the measured edge of absorption, by our tests."], "structure": {"cell": {"a": 11.226, "b": 8.861, "c": 5.272, "beta": 115.09}, "sites": [["La", "2a", 0, 0, 0], ["La", "2b", 0, 0.3877, 0.5], ["Ti", "4c", 0.2365, 0.6112, 0.2022], ["Ta", "4c", 0.2336, 0.7755, 0.6989], ["O", "4c", 0.1405, 0.1536, 0.4007], ["O", "4c", 0.1411, 0.2347, 0.8997], ["O", "4c", 0.1418, 0.6124, 0.7944], ["O", "4c", 0.1413, 0.7723, 0.2887], ["O", "4c", 0.1412, 0.9398, 0.7733], ["O", "4c", 0.146, 0.4515, 0.2789]], "relaxed_in": "r²SCAN", "before_relaxation": {"source": "a calculated one from the Materials Project", "space_group": "C2", "cell": {"a": 11.314, "b": 8.914, "c": 5.308, "beta": 114.9}, "sites": [["La", "2a", 0, 0, 0], ["La", "2b", 0, 0.39, 0.5], ["Ti", "4c", 0.2353, 0.6131, 0.201], ["Ta", "4c", 0.2346, 0.7768, 0.7005], ["O", "4c", 0.1414, 0.1516, 0.3979], ["O", "4c", 0.1415, 0.2382, 0.8962], ["O", "4c", 0.1414, 0.6138, 0.7941], ["O", "4c", 0.1415, 0.7753, 0.2901], ["O", "4c", 0.1432, 0.9414, 0.7806], ["O", "4c", 0.1452, 0.4529, 0.2811]]}}, "values": {"formation_energy_eV_per_atom": -3.461, "energy_above_hull_meV_per_atom": 16, "cohesive_energy_eV_per_atom": 7.2, "band_gap_eV": 3.93, "gap_is_direct": false, "least_direct_gap_eV": 4.05, "density_g_per_cm3": 6.49, "volume_Å3_per_atom": 13.19, "magnetic_order": "none", "formation_energy_with_spin_orbit_eV_per_atom": -3.46, "band_gap_with_spin_orbit_eV": 3.91, "least_direct_gap_with_spin_orbit_eV": 4.04, "dimensions_of_bonding": 3, "is_polar": true, "nearest_neighbours_Å": {"Ti–O": 1.88, "Ta–O": 1.92, "La–O": 2.42}, "neighbours": {"La1 and La2": "8 O at 2.42 to 2.80 Å", "Ti": "6 O at 1.88 to 2.01 Å [TiO₆ octahedron, angles 79 to 100°]", "Ta": "6 O at 1.92 to 2.03 Å [TaO₆ octahedron, angles 79 to 101°]", "O1 and O2": "1 Ti at 1.99 to 2.00 Å, 1 Ta at 2.02 Å (Ti–O–Ta 97°) and 2 La (1 at 2.44 and 1 at 2.79 to 2.80 Å)", "O3, O4, O5 and O6": "1 Ti at 1.88 to 2.01 Å, 1 Ta at 1.92 to 2.03 Å (Ti–O–Ta 100 to 101°) and 1 La at 2.42 to 2.62 Å"}, "shortest_distances_of_other_pairs_Å": {"Ti–Ta": 3.01, "La–Ti": 3.64, "La–Ta": 3.66}, "lowest_mixture_of_other_formulas": [{"formula": "LaTaO4", "space_group": "P2_1/c", "share_of_atoms": 0.667, "formation_energy_eV_per_atom": -3.521, "structure_is_from": "the Materials Project"}, {"formula": "TiO2", "space_group": "I4_1/amd", "share_of_atoms": 0.333, "formation_energy_eV_per_atom": -3.326, "structure_is_from": "the Materials Project"}], "energy_above_that_mixture_meV_per_atom": -5}, "notes_on_the_results": {"notes": ["Through its 8 O, each La shares edges with 2 La, 2 Ti and 2 Ta, and corners with 4 Ti and 4 Ta. Through its 6 O, Ti shares edges with 2 La and 3 Ta, and corners with 4 La. Through its 6 O, Ta shares edges with 2 La and 3 Ti, and corners with 4 La.", "The formation energy is relative to double hcp La, ω-Ti (lower in r²SCAN than its usual form), bcc Ta and O₂ molecules.", "The crystal lies 16 meV per atom above another structure of this formula, one from the Materials Project in space group Pna2_1. That structure has a formation energy of −3.476 eV per atom and 12.6 Å³ per atom, and is listed with 36 atoms in its primitive cell. On its own mesh of k-points, that structure's gap is 3.5 eV in r²SCAN.", "The TiO₂ in the mixture lies 14 meV per atom below its usual form, which is in space group P4_2/mnm (COD 9001681).", "No moments survive from a start with parallel spins.", "The band gap is indirect, from a point near k = (0, 0.67, 0) to the zone-boundary point k = (0.5, 0.5, −0.5). The least direct gap lies at the zone-boundary point k = (0.5, 0.5, −0.5). Here k is in the reciprocal axes of the conventional cell."]}, "run_times": {"relaxation_and_ground_state": ["The learned potential PET-MAD, first guess at the structure, which DFT may not use (18 atoms): 11 s on 4 vCPUs (AMD EPYC).", "r²SCAN single point, 2 runs (18 atoms): 10 s (30 k-points) and 23 s (45 k-points, spin-polarised) on 4 vCPUs (AMD EPYC).", "r²SCAN single point (18 atoms, 175 k-points): 14 s on 16 vCPUs (AMD EPYC).", "r²SCAN relaxation (18 atoms, 45 k-points, 6 steps): 14 s on 16 vCPUs (Intel Xeon).", "r²SCAN single point with band energies (18 atoms, 36 k-points, bands at 80 k-points): 12 s on 16 vCPUs (AMD EPYC).", "r²SCAN single point with band energies (18 atoms, 36 k-points, bands at 28 k-points): 21 s on 4 vCPUs (AMD EPYC).", "r²SCAN+SOC single point with band energies (18 atoms, 30 k-points, bands at 13 k-points): 18 s on 16 vCPUs (AMD EPYC).", "Together these used 20 vCPU-minutes."]}}